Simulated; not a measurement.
{"formula": "La2Co3NiAs4", "space_group": "P-4m2", "property": "orbital make-up of the electronic states", "method": {"name": "r²SCAN, with Löwdin's projections of the states", "program": "our DFT code", "known_error": "In our tests on 61 crystals, our DFT code and VASP agreed within 0.05 eV on a centre and 1 point on a share nine times in ten, but another choice of orbitals often changes a share by 10 to 60% of itself, and typically moves a centre by 0.1 eV, or by 0.3 for an early metal's d and 0.7 for a metal's p."}, "notes": ["Our DFT code projects the states on free atoms' orbitals, made orthogonal by Löwdin's method, and our own script averages over energy, so counts and shares are approximate.", "A shell's centre is the mean energy of the middle 80% of its filled states, over all its element's atoms, and its marks are the means around their 10% and 90% points. Its count includes its share of the bonds, so a formally empty shell has one too.", "Energies are from the Fermi level, and states are counted down to −12 eV, or −17 for La 5d, As 4s and As 4p. A shell may have gaps between its marks, so its centre is a mean and needn't be a level. Weight in a distant band can pull a mark far out, and the centre too.", "Densities of states are of both spins, and are converged to about 5%, except beside narrow peaks and in dips. Those at the Fermi level are averaged over about 0.1 eV, so beside a steep edge they take in its tail.", "The rest of the states lies in shells that aren't named, such as most elements' outer s, or in no orbital, as between the atoms. Most metals' empty p shells aren't projected on, so their neighbours' counts and shares take in part of that weight.", "The d shell of La is wide enough to take in part of the neighbours' states, so its weight in the filled states and at the Fermi level can be too high.", "The f shell of La is empty in the free atom, so its count is mixed in from other states, and its weight in the filled states and at the Fermi level depends much on the projection.", "The remaining notes are on the crystal's structure and ground state.", "r²SCAN puts the magnetic metals Cr, Fe and Co too low in energy beside many of their compounds, so one that has been made can seem unstable, most of all where that element is among its competing phases.", "r²SCAN can give a metal moments that are too large, or that the real one lacks, and can choose the wrong order."], "caution": "The crystal's structure or ground state is in some doubt; see the notes after the results.", "values": {"filled_shells": {"La 5d": {"electrons_per_atom": 2.3, "centre_eV": null, "lower_mark_eV": null, "upper_mark_eV": -0.5}, "La 4f": {"electrons_per_atom": 0.2, "centre_eV": -1.8, "lower_mark_eV": -5.3, "upper_mark_eV": -0.3}, "Co 3d": {"electrons_per_atom": 7.9, "centre_eV": -1.75, "lower_mark_eV": -3.9, "upper_mark_eV": -0.6}, "Ni 3d": {"electrons_per_atom": 8.9, "centre_eV": -1.84, "lower_mark_eV": -3.6, "upper_mark_eV": -0.9}, "As 4s": {"electrons_per_atom": 1.5, "centre_eV": -11.61, "lower_mark_eV": -12.8, "upper_mark_eV": -7.8}, "As 4p": {"electrons_per_atom": 3.7, "centre_eV": -4.01, "lower_mark_eV": -6.4, "upper_mark_eV": -1.3}}, "states_at_the_fermi_level_per_eV_per_atom": 0.44, "mean_states_per_eV_per_atom_in_ranges_from_the_fermi_level": {"−1.5 to 0 eV": 1.28, "−0.3 to 0 eV": 0.54, "0 to 0.3 eV": 0.39, "0 to 1.5 eV": 0.41}, "shares_at_the_fermi_level_percent": {"Co 3d": 42, "As 4p": 20, "La 5d": 18, "Ni 3d": 8, "La 4f": 4, "As 4s": 2, "the rest": 6}, "states_at_the_fermi_level_per_eV_per_atom_of_its_element": {"La 5d": 0.4, "La 4f": 0.089, "Co 3d": 0.61, "Ni 3d": 0.36, "As 4s": 0.023, "As 4p": 0.21}}, "structure": {"cell": {"a": 4.21, "c": 9.484}, "sites": [["La", "2g", 0, 0.5, 0.2514], ["Co", "1a", 0, 0, 0], ["Co", "2g", 0, 0.5, 0.61], ["Ni", "1b", 0.5, 0.5, 0], ["As", "1c", 0.5, 0.5, 0.5], ["As", "1d", 0, 0, 0.5], ["As", "2g", 0, 0.5, 0.8648]], "relaxed_in": "r²SCAN", "starting_structure": "a calculated one from the Alexandria database"}, "ground_state": {"method": "r²SCAN", "program": "our DFT code", "energy_above_hull_meV_per_atom": 51, "magnetic_order": "antiferromagnetic", "kind_of_order_is_decided_in_this_method": false}, "notes_on_the_results": {"notes": ["Part of La 5d lies far down, among the s bands, which pull its lower mark down to −9.8 eV, and can pull its centre too, which comes out at −3.11 eV, so neither is given as a value.", "Within 1.5 eV of the Fermi level the density of states, per eV and atom and averaged over about 0.1 eV, is highest (2.66) at −1.45 eV. It stays above half of that from −1.93 to −0.88 eV, which reaches beyond those 1.5 eV. Within 1.5 eV of the Fermi level it is lowest (0.33) at +0.70 eV.", "The remaining notes are on the crystal's structure and ground state.", "The magnetic order is undecided, since the lowest states are too close to rank with confidence."]}, "run_times": {"this_property": ["Our DFT code, r²SCAN single point with density of states (20 atoms, 243 k-points, 1,024-point k-mesh for the density of states, spin-polarised): 2.5 min on 16 vCPUs (AMD EPYC)."]}}